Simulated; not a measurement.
{"material": "A free film of cubic P-43m (the rhombohedral R3m phase before any strain) ZrO2 with (111) faces, 5 layers of cations thick, at its crystal's own lattice, bare", "series": ["A free film of ZrO2 with faces that come from the fluorite cube's {111}, 5 layers of cations thick, at its crystal's own lattice, bare. What changes is the phase and its face.", "A free film of ZrO2, about 1.5 nm thick, at its crystal's own lattice, bare. What changes is the phase and its face.", "A free film of a compound in the phase cubic P-43m (the rhombohedral R3m phase before any strain) with (111) faces, 5 layers of cations thick, at its crystal's own lattice, bare. What changes is the compound.", "A free film of cubic P-43m (the rhombohedral R3m phase before any strain) ZrO2 with (111) faces, at its crystal's own lattice, bare. What changes is the thickness.", "A free film of cubic P-43m (the rhombohedral R3m phase before any strain) ZrO2 with (111) faces, 5 layers of cations thick, bare. What changes is the strain.", "A free film of cubic P-43m (the rhombohedral R3m phase before any strain) ZrO2 with (111) faces, 5 layers of cations thick, at its crystal's own lattice, with both faces ended alike. What changes is the ending."], "method": "Plane-wave PAW DFT in VASP 6.6.1, with static nuclei and a 600 eV cutoff, on a neutral periodic film of Zr20O40 with 14 Å of vacuum and a dipole correction. It was cut from the crystal's r²SCAN+rVV10 structure (indexed on a cell of 5.104, 5.104 and 5.104 Å at 90.0°, 90.0° and 90.0°), with a face of 7.218 × 7.218 Å at 60.0°. Energies are on a 1×2 k-mesh that is shifted off Γ. Levels are on a 2×2 one with Γ, which can miss a band's edge, and so are HSE06's energies, as differences from r²SCAN+rVV10's. One-shot HSE06 is HSE06's energy and levels on r²SCAN+rVV10's orbitals, without self-consistency. There is no vibrational energy, substrate or electrode. The learned potential PET-MAD, with an electrostatic term of ours, relaxed 498 arrangements of a face on 1 cut between the layers of cations, with the inside held, and then 19 whole films. It also relaxed 5 starts made from the forms that like films take at another thickness or strain, in a smaller cell or in a like compound. With steps from PET-MAD, r²SCAN+rVV10 relaxed 3 structures, and this is the lowest that keeps the phase. The others ended -0.25 and -0.25 eV from it. No larger cell was searched, and no other phase unless this film or a like one fell into it. It was held to the symmetry that it was cut with. The other functionals' values are single points on that structure and on its crystal's. By our own marks, a film keeps its phase if at most a twentieth of its middle layers' bonds break, as few are new, and as vectors they lie within 0.11 Å of the crystal's on average. A bond that moves by over 1.2 Å counts as broken.", "known_errors": ["r²SCAN+rVV10's bare surface energies, as means over Wulff shapes, against 17 measured on oxides, nearly all by calorimetry on powders: 28% off on average (our mark is 25%), and 7 are too large in size; the changes between them are 79% off (mark 50%), and 37 of 49 go the right way. This missed our marks. The measurements disagree too: monoclinic ZrO2 has 3.45 J/m² by its heat of solution (Radha et al., 2009), and 1.93 by that of adsorbing water (Drazin and Castro, 2015).", "r²SCAN+rVV10's shifts of the outer atoms, against 18 from diffraction on TiO2, Al2O3, MgO and ZnO: 64% off on average (our mark is 40%), and 12 are too large in size; 16 of 18 have the right sign. This missed our marks.", "The crystals' ionisation energies in HSE06, one-shot or self-consistent, against 9 from photoemission on oxides and GaN: 7% off on average (our mark is 10%), and 3 are too large in size; the changes between them are 71% off (mark 50%), and 24 of 27 go the right way. This missed our marks.", "A search with twice the effort, from another seed, found a lower form, by over 0.02 J/m², in 0 of 40 bare films that keep their phase. The largest gain was 0.00 J/m², or 0% of their mean surface energy.", "The records give the forms so found, but a film with no such start may have missed as much.", "In PBEsol, Quantum ESPRESSO's energies for each area differ from VASP's by 1.1% on average, in 82 of our bare films.", "On average over the 319 of our bare ZrO2 films that had both, one-shot HSE06 differs from self-consistent HSE06 by 0.2% in the energy for each area, +0.05 eV (+0.6%) in the ionisation energy and +0.12 eV (+2.4%) in the gap."], "thickness_at_the_crystal's_density_nm": 1.47, "r²SCAN+rVV10_phase": "Of the 64 bonds that its middle has as cut, it has broken 0, and it has made 0 new. As vectors they lie 0.02 Å from the crystal's. The coordination there is 7.3. So it keeps its phase, but only while its symmetry is held. Without its symmetry, the lowest film that was found lies 0.25 eV a cell (13 meV per cation) lower in r²SCAN+rVV10, at the same lattice. Of the 64 bonds that that one's middle has as cut, it has broken 0, and it has made 0 new. As vectors they lie 0.21 Å from the crystal's. The coordination there is 6.9. So it has left its phase, as it was cut. Of the compound's crystals that we calculated, each turned and strained to fit, the nearest to its middle is tetragonal (P4₂/nmc), with the atoms a root-mean-square 0.03 Å off, and the next is cubic P-43m (the rhombohedral R3m phase before any strain), at 0.15 Å.", "energies": {"about": "The film's energy over that of its crystal, for the area of its two faces, so it's their mean.", "surface_energy_J_per_m2": {"r²SCAN+rVV10": 1.393, "r²SCAN": 1.164, "PBEsol": 1.133, "LDA": 1.367, "one-shot HSE06": 1.087, "spread_as_percent_of_the_main_value": 22}, "the_compound's_usual_phase": "monoclinic (P2₁/c)", "the_film's_energy_over_that_phase's_crystal_meV_per_cation": {"r²SCAN+rVV10": 480.7, "r²SCAN": 439.9, "PBEsol": 419.3, "LDA": 449.9, "one-shot HSE06": 432.5}, "its_own_crystal's_part_of_that_meV_per_cation": {"r²SCAN+rVV10": 88.4, "r²SCAN": 112.2, "PBEsol": 100.1, "LDA": 65.1, "one-shot HSE06": 126.6}}, "r²SCAN+rVV10_stress": {"about": "The film's stress beyond its crystal's, as the mean of its two faces. It's positive where a face would shrink, and x is along the cell's first axis.", "surface_stress_N_per_m": {"xx": 5.27, "yy": 5.27, "xy": 0.0}}, "levels_eV": {"the_top's_vacuum_over_the_bottom's": {"r²SCAN+rVV10": 0.07, "r²SCAN": 0.07, "PBEsol": 0.07, "LDA": 0.07}, "about_the_edges": "Against the vacuum beside each face. The film's own edges are its last filled and first empty levels, wherever in the film they lie. The crystal's edges are those of the bulk, placed by the mean potential at the middle layers' cations, so they leave out surface states and confinement.", "the_film's_own_edges": {"r²SCAN+rVV10": {"top": {"ionisation_energy": 7.04, "electron_affinity": 2.92}, "bottom": {"ionisation_energy": 6.97, "electron_affinity": 2.85}, "gap": 4.12}, "one-shot HSE06": {"top": {"ionisation_energy": 7.79, "electron_affinity": 2.42}, "bottom": {"ionisation_energy": 7.72, "electron_affinity": 2.34}, "gap": 5.37}}, "the_crystal's_edges": {"r²SCAN+rVV10": {"top": {"ionisation_energy": 7.65, "electron_affinity": 3.03}, "bottom": {"ionisation_energy": 7.58, "electron_affinity": 2.96}, "gap": 4.62}, "one-shot HSE06": {"top": {"ionisation_energy": 8.38, "electron_affinity": 2.53}, "bottom": {"ionisation_energy": 8.3, "electron_affinity": 2.45}, "gap": 5.85}}}, "r²SCAN+rVV10_structure": {"about": "Coordinations are Hoppe's effective ones, with their weighted bond lengths. An anion's charge is Bader's, with its hydrogens'. A face's anions are those down to 1.2 Å under its outer layer of cations.", "space_group_within_0.05_A": "P3m1", "its_cut_leaves_two_like_faces": false, "the_crystal": {"coordination": 7.2, "bond_A": 2.178, "bader_charge_e": 2.7, "anions": ["8 O on 4 cations at 2.22 Å, -1.35 e"]}, "layers_of_cations_from_the_top": {"coordination": [6.5, 7.3, 7.3, 7.4, 6.4], "bond_A": [2.182, 2.177, 2.181, 2.178, 2.18], "bader_charge_e": [2.68, 2.7, 2.7, 2.7, 2.68]}, "spacings_between_them_A": [2.898, 2.948, 2.947, 2.898], "their_changes_from_the_crystal's_percent": [-1.7, 0.1, 0.0, -1.7], "each_face's_anions_and_any_foreign_ones_inside": {"top": ["4 O on 3 cations at 2.23 Å, -1.35 e", "4 O on 4 cations at 2.20 Å, -1.34 e"], "bottom": ["4 O on 3 cations at 2.23 Å, -1.34 e", "4 O on 4 cations at 2.20 Å, -1.35 e"]}, "cell_A": [[7.218, 0.0, 0.0], [3.609, 6.251, 0.0], [0.0, 0.0, 27.4]], "fractional_positions": {"O": "0.6667 0.6667 0.7449; 0.1572 0.1572 0.7386; 0.1572 0.6856 0.7386; 0.6856 0.1572 0.7386; 0.3333 0.3333 0.6920; 0.8186 0.8186 0.6822; 0.8186 0.3629 0.6822; 0.3629 0.8186 0.6822; 0.0000 0.0000 0.6391; 0.4881 0.4881 0.6313; 0.4881 0.0237 0.6313; 0.0237 0.4881 0.6313; 0.6667 0.6667 0.5868; 0.1509 0.1509 0.5765; 0.1509 0.6983 0.5765; 0.6983 0.1509 0.5765; 0.3333 0.3333 0.5320; 0.8207 0.8207 0.5229; 0.8207 0.3586 0.5229; 0.3586 0.8207 0.5229; 0.0000 0.0000 0.4794; 0.4830 0.4830 0.4689; 0.4830 0.0339 0.4689; 0.0339 0.4830 0.4689; 0.6667 0.6667 0.4237; 0.1548 0.1548 0.4156; 0.1548 0.6904 0.4156; 0.6904 0.1548 0.4156; 0.3333 0.3333 0.3702; 0.8182 0.8182 0.3614; 0.8182 0.3637 0.3614; 0.3637 0.8182 0.3614; 0.0000 0.0000 0.3177; 0.4878 0.4878 0.3104; 0.4878 0.0243 0.3104; 0.0243 0.4878 0.3104; 0.6667 0.6667 0.2611; 0.1531 0.1531 0.2551; 0.1531 0.6939 0.2551; 0.6939 0.1531 0.2551", "Zr": "0.0000 0.0000 0.7144; 0.9947 0.5026 0.7109; 0.5026 0.9947 0.7109; 0.5026 0.5026 0.7109; 0.3333 0.3333 0.6072; 0.3309 0.8345 0.6056; 0.8345 0.3309 0.6056; 0.8345 0.8345 0.6056; 0.6667 0.6667 0.4988; 0.6651 0.1674 0.4983; 0.1674 0.6651 0.4983; 0.1674 0.1674 0.4983; 0.0000 0.0000 0.3918; 0.9986 0.5007 0.3905; 0.5007 0.9986 0.3905; 0.5007 0.5007 0.3905; 0.3333 0.3333 0.2874; 0.3275 0.8363 0.2843; 0.8363 0.3275 0.2843; 0.8363 0.8363 0.2843"}}, "run_times": ["a crystal's r²SCAN+rVV10 relaxation in VASP, with steps from PET-MAD, 2 runs (12 atoms): 330 to 446 s each on 8 vCPUs (Intel Xeon).", "a search of the faces with the learned potential PET-MAD, 2 runs (60 atoms): 447 to 565 s each on 16 vCPUs (AMD EPYC, Intel Xeon).", "a film's r²SCAN+rVV10 relaxation in VASP, with steps from PET-MAD, 4 runs (60 atoms): 606 to 2,211 s each on 16 vCPUs (AMD EPYC).", "relaxations with the learned potential PET-MAD (60 atoms): 93 s on 8 vCPUs (AMD EPYC).", "a film's single points in VASP, in r²SCAN+rVV10, r²SCAN, PBEsol and the LDA, with Bader's charges by critic2 (60 atoms): 1,193 s on 16 vCPUs (AMD EPYC).", "a film's one-shot HSE06 single point in VASP, after one in r²SCAN+rVV10 (60 atoms): 1,900 s on 16 vCPUs (Intel Xeon).", "a crystal's single points in VASP, in r²SCAN+rVV10, r²SCAN, PBEsol and the LDA, with Bader's charges by critic2 (12 atoms): 207 s on 8 vCPUs (AMD EPYC).", "a crystal's one-shot HSE06 single point in VASP, after one in r²SCAN+rVV10, 3 runs (12 atoms): 183 to 274 s each on 8 vCPUs (AMD EPYC).", "a crystal's single points in VASP, in r²SCAN+rVV10, r²SCAN, PBEsol and the LDA, with Bader's charges by critic2, 2 runs (12 atoms): 179 to 196 s each on 16 vCPUs (AMD EPYC).", "a crystal's r²SCAN+rVV10 relaxation in VASP, with steps from PET-MAD, 10 runs (12 to 24 atoms): 274 to 1,537 s each on 16 vCPUs (AMD EPYC, Intel Xeon)."]}